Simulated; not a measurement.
{"formula": "CoC10N2H8S2", "space_group": "C2/c", "property": "a calculation that gave no result", "of": {"calculation": "harmonic phonons", "settings": {"functional": "r2SCAN", "listed": true}}, "method": {"name": "harmonic phonons, for the crystal as relaxed in r²SCAN+rVV10", "program": "dft"}, "notes": ["The remaining notes are on the crystal's structure and ground state.", "Without a U, the gap in r²SCAN+rVV10 of a compound with moments on an open d shell can be several times too narrow.", "r²SCAN+rVV10 can choose the wrong magnetic order, or give one to a crystal that really has none."], "caution": "The crystal's structure or ground state is in some doubt; see the notes after the results.", "structure": {"cell": {"a": 10.443, "b": 10.743, "c": 9.808, "beta": 99.33}, "sites": [["N", "8f", 0.1449, -0.0103, 0.3195], ["H", "8f", 0.0927, 0.4703, 0.4362], ["H", "8f", 0.078, 0.1116, 0.1603], ["H", "8f", 0.2472, 0.2365, 0.7812], ["H", "8f", 0.228, 0.1149, 0.9884], ["Co", "4e", 0, 0.872, 0.25], ["C", "8f", 0.1499, 0.3406, 0.6048], ["C", "8f", 0.1629, 0.4484, 0.527], ["C", "8f", 0.1539, 0.0954, 0.2479], ["C", "8f", 0.2476, 0.3196, 0.7188], ["C", "8f", 0.2361, -0.0295, 0.4314], ["S", "8f", -0.0193, 0.2408, 0.9388]], "relaxed_in": "r²SCAN+rVV10", "starting_structure": "a measured one from the Crystallography Open Database"}, "ground_state": {"method": "r²SCAN+rVV10", "program": "dft", "energy_above_hull_meV_per_atom": 228, "magnetic_order": "antiferromagnetic"}, "notes_on_the_results": {"notes": ["The script that sets up and analyses its runs stopped with an error, which tells nothing about the crystal or the program.", "The remaining notes are on the crystal's structure and ground state.", "The crystal's relaxation moved far from the starting structure.", "Its volume ends 10% smaller and its cell's c ends 15% shorter than in the measured structure from which it began. The calculation leaves out thermal and zero-point expansion."]}, "run_times": {"this_calculation": ["r²SCAN+rVV10 single point, 317 runs (spin-polarised): from 64 s (92 atoms, 32 k-points) to 7.8 min (184 atoms, 16 k-points) on 16 vCPUs, summing to 21 h.", "PBEsol+U single point, 2 runs (92 atoms, 12 k-points, spin-polarised): 21 to 22 s each on 16 vCPUs (Intel Xeon).", "PBEsol+U search for the lowest filling of the orbitals (92 atoms, 4 k-points, spin-polarised, light settings): 57 s on 16 vCPUs (Intel Xeon).", "PBEsol+U relaxation, 3 runs (92 atoms, spin-polarised): from 30 s (8 k-points, 2 steps) to 2.6 min (12 k-points, 19 steps) on 16 vCPUs (Intel Xeon), summing to 3.9 min.", "PBEsol+U single point with band energies, 3 runs (92 atoms, 36 k-points, spin-polarised): from 46 s (bands at 10 k-points) to 95 s (bands at 38 k-points) on 16 vCPUs (Intel Xeon), summing to 3.4 min.", "PBEsol+U DFPT permittivity and Born charges with their ground state (92 atoms, 18 k-points, further k-points of its own for the field's response, spin-polarised): 3.8 min on 16 vCPUs (Intel Xeon).", "Together these used 338 vCPU-hours."]}}